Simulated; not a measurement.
{"formula": "Sr4TlSn3", "space_group": "Pmm2", "property": "orbital make-up of the electronic states", "method": {"name": "r²SCAN, with Löwdin's projections of the states", "program": "our DFT code", "known_error": "In our tests on 61 crystals, our DFT code and VASP agreed within 0.05 eV on a centre and 1 point on a share nine times in ten, but another choice of orbitals often changes a share by 10 to 60% of itself, and typically moves a centre by 0.1 eV, or by 0.3 for an early metal's d and 0.7 for a metal's p."}, "notes": ["Our DFT code projects the states on free atoms' orbitals, made orthogonal by Löwdin's method, and our own script averages over energy, so counts and shares are approximate.", "A shell's centre is the mean energy of the middle 80% of its filled states, over all its element's atoms, and its marks are the means around their 10% and 90% points. Its count includes its share of the bonds, so a formally empty shell has one too.", "Energies are from the Fermi level, and states are counted down to −17 eV. A shell may have gaps between its marks, so its centre is a mean and needn't be a level. Weight in a distant band can pull a mark far out, and the centre too.", "Densities of states are of both spins, and are converged to about 5%, except beside narrow peaks and in dips. Those at the Fermi level are averaged over about 0.1 eV, so beside a steep edge they take in its tail.", "The rest of the states lies in shells that aren't named, such as most elements' outer s, or in no orbital, as between the atoms. Most metals' empty p shells aren't projected on, so their neighbours' counts and shares take in part of that weight.", "The empty d shell of Sr is projected on for the shares, and not for the counts.", "The d shell of Sr is wide enough to take in part of the neighbours' states, so its weight at the Fermi level can be too high.", "These states are calculated without spin–orbit coupling, which would split Sn 5p and Tl 6p."], "values": {"filled_shells": {"Tl 6s": {"electrons_per_atom": 1.6, "centre_eV": -6.54, "lower_mark_eV": -8.3, "upper_mark_eV": -3.8}, "Tl 6p": {"electrons_per_atom": 2.8, "centre_eV": -1.44, "lower_mark_eV": -4.9, "upper_mark_eV": -0.4}, "Sn 5s": {"electrons_per_atom": 1.6, "centre_eV": -7.17, "lower_mark_eV": -9.0, "upper_mark_eV": -4.5}, "Sn 5p": {"electrons_per_atom": 3.6, "centre_eV": -1.85, "lower_mark_eV": -4.5, "upper_mark_eV": -0.7}}, "states_at_the_fermi_level_per_eV_per_atom": 0.26, "mean_states_per_eV_per_atom_in_ranges_from_the_fermi_level": {"−1.5 to 0 eV": 0.59, "−0.3 to 0 eV": 0.23, "0 to 0.3 eV": 0.28, "0 to 1.5 eV": 0.54}, "shares_at_the_fermi_level_percent": {"Sr 4d": 48, "Sn 5p": 25, "Tl 6p": 18, "Sn 5s": 2, "Tl 6s": 1, "the rest": 6}, "states_at_the_fermi_level_per_eV_per_atom_of_its_element": {"Sr 4d": 0.25, "Tl 6s": 0.014, "Tl 6p": 0.38, "Sn 5s": 0.015, "Sn 5p": 0.17}}, "structure": {"cell": {"a": 4.634, "b": 5.018, "c": 12.126}, "sites": [["Sr", "1a", 0, 0, 0], ["Sr", "1b", 0, 0.5, 0.4987], ["Sr", "1c", 0.5, 0, 0.2713], ["Sr", "1d", 0.5, 0.5, 0.7684], ["Tl", "1a", 0, 0, 0.7169], ["Sn", "1b", 0, 0.5, 0.2106], ["Sn", "1c", 0.5, 0, 0.5566], ["Sn", "1d", 0.5, 0.5, 0.0573]], "relaxed_in": "r²SCAN", "starting_structure": "a calculated one from the Alexandria database"}, "ground_state": {"method": "r²SCAN", "program": "our DFT code", "energy_above_hull_meV_per_atom": 0, "magnetic_order": "none"}, "notes_on_the_results": {"notes": ["Within 1.5 eV of the Fermi level the density of states, per eV and atom and averaged over about 0.1 eV, is highest (0.92) at −0.75 eV. It stays above half of that from −2.88 to −0.53 eV, which reaches beyond those 1.5 eV. Within 1.5 eV of the Fermi level it is lowest (0.22) at −0.20 eV."]}, "run_times": {"this_property": ["Our DFT code, r²SCAN single point with density of states, 2 runs (8 atoms, 168 k-points, 1,092-point k-mesh for the density of states): 55 to 57 s each on 16 vCPUs (Intel Xeon).", "Of these, the runs added for the analysis of the shells (methods run: r²SCAN) used 15 vCPU-minutes.", "Of these, the runs added for the analysis of the Fermi level (methods run: r²SCAN) used 15 vCPU-minutes.", "A calculation may also rest on runs that weren't added for it."]}}